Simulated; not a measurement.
{"material": "amorphous Al₉₂Sc₈ oxide", "nominal_atomic_percent": {"Al": 36.8, "O": 60.0, "Sc": 3.2}, "how_its_cells_were_made": "The learned potential PET-MAD-S 1.6 cooled 6 melts of about 100 atoms (starting temperature 3100 to 3300 K) at 69 to 73 K/ps, with its pressure corrected to DFT's, to 45% of their starting temperature, and then to 300 K in a few ps. VASP, in r²SCAN+rVV10 without spin, then relaxed each glass's atoms and volume at 0 K. Springs kept the hot anions from pairing. So fast a quench leaves more disorder than a real glass has, and the composition may really crystallise or unmix.", "cell": "Number 5 of 6. One cell's values scatter about the glass's.", "atoms_in_the_cell": {"Al": 37, "O": 60, "Sc": 3}, "structure": {"method": "A learned potential's quench, last relaxed in r²SCAN+rVV10 by our DFT code.", "cubic_cell_side_angstrom": 10.308, "positions_angstrom": {"Al": [[2.58, 7.72, 9.14], [0.7, 7.25, 1.06], [1.19, 5.24, 5.88], [8.57, 9.32, 1.14], [3.64, 4.73, 8.48], [5.9, 1.84, 8.11], [4.65, 2.83, 0.77], [0.78, 5.45, 2.96], [0.13, 8.09, 5.33], [1.44, 2.55, 7.28], [5.08, 2.04, 3.73], [6.12, 4.56, 2.64], [9.26, 4.01, 7.54], [9.17, 3.74, 1.94], [4.76, 9.34, 7.4], [3.45, 4.1, 3.61], [4.11, 10.13, 1.48], [0.79, 9.81, 7.95], [7.42, 3.56, 10.07], [3.22, 6.8, 6.33], [8.24, 5.89, 4.75], [10.05, 1.8, 9.78], [9.98, 6.83, 8.45], [10.01, 3.23, 4.58], [7.81, 8.4, 3.44], [8.2, 6.27, 0.91], [0.2, 0.42, 5.38], [6.22, 8.4, 9.98], [1.39, 9.92, 0.57], [2.0, 8.65, 3.25], [5.07, 6.83, 3.72], [3.25, 1.23, 9.11], [4.85, 9.43, 4.19], [5.64, 4.65, 6.04], [8.07, 1.21, 3.69], [3.24, 5.22, 0.9], [7.46, 1.9, 6.06]], "O": [[9.9, 5.15, 4.63], [0.45, 1.62, 4.12], [8.76, 3.14, 6.07], [10.25, 9.07, 1.04], [4.71, 9.84, 5.79], [9.72, 6.65, 10.19], [8.71, 0.71, 5.25], [3.67, 8.18, 3.62], [6.15, 8.3, 3.88], [3.83, 1.3, 0.48], [2.11, 8.21, 0.45], [9.38, 5.49, 2.08], [1.63, 5.7, 1.36], [6.11, 8.5, 8.16], [4.57, 5.64, 2.39], [8.5, 7.51, 7.86], [3.04, 6.09, 9.53], [7.28, 0.92, 7.54], [6.02, 2.93, 6.72], [8.88, 2.74, 0.44], [6.09, 2.47, 9.76], [4.63, 0.61, 8.24], [0.98, 9.39, 4.47], [2.39, 10.07, 2.13], [7.98, 4.46, 8.69], [8.01, 7.78, 1.83], [0.85, 7.36, 2.91], [7.57, 9.55, 10.07], [3.14, 3.59, 1.86], [0.08, 2.88, 8.42], [6.55, 1.53, 4.53], [9.78, 0.25, 8.94], [7.25, 5.49, 6.14], [4.89, 0.36, 2.95], [5.68, 2.86, 2.19], [10.25, 5.46, 7.35], [3.32, 2.31, 3.96], [5.16, 5.21, 7.7], [6.89, 5.85, 3.57], [1.49, 7.06, 5.74], [2.1, 10.22, 9.17], [0.98, 8.02, 8.4], [8.15, 10.07, 2.72], [3.5, 8.07, 7.61], [4.62, 6.32, 5.36], [9.99, 9.28, 6.59], [8.83, 7.62, 4.66], [6.84, 6.75, 10.07], [2.68, 5.25, 7.01], [7.28, 4.61, 1.19], [1.27, 0.86, 6.81], [8.49, 2.89, 3.34], [0.92, 1.38, 0.71], [4.83, 8.91, 0.53], [5.17, 3.97, 4.35], [2.15, 5.11, 4.17], [0.5, 3.61, 2.73], [4.28, 4.21, 10.1], [1.0, 3.47, 5.9], [2.88, 2.79, 8.31]], "Sc": [[8.2, 9.51, 8.05], [6.88, 6.29, 8.06], [1.76, 2.0, 2.6]]}}, "density": {"method": "The volume that VASP's r²SCAN+rVV10 gave after the learned potential's quench.", "known_error": "It was 4% from the measured density (root mean square) in 45 oxide glasses and dense films.", "g_per_cm3": 3.17}, "thermal_conductivity": {"method": "Calculated by the harmonic theory of Allen and Feldman, in r²SCAN+rVV10 without spin, by our plane-wave PAW DFT code. That relaxed the cell's atoms again at its volume, to 0.003 eV/Å, and found its force constants by perturbation theory, at 500 eV and Γ. They were interpolated to 4×4×4 wavevectors, with the long-ranged forces of the Born charges. A mode's diffusivity sums its couplings to the others by the heat flux, and we gave that sum's delta function a Gaussian's standard deviation of 1.5 meV, which is four spacings of the lower half of the modes. The modes have Bose–Einstein statistics, and the structure is frozen at every temperature. Anharmonicity, the long free paths of sound waves, any electrons' heat and a film's interfaces are left out.", "known_error": "It usually reads low, and it failed its check on films. For about 55 bulk oxide glasses at room temperature, it gave a median 0.8 of the measured value, and 0.65 to 1.1 for eight in ten. About a quarter of those were measured as diffusivities, which we multiplied by our own heat capacities. For 19 oxide and nitride films the median was 0.8 too, but that range was 0.5 to 1.6, and it predicted the changes between one laboratory's films no better than assuming none. In–Zn and In–Ga–Zn oxides read 0.45 to 0.75, and no oxide of Hf or Zr could be checked. Other temperatures are nearly unchecked, and the cold values can be much lower still, as Si₃N₄'s was at 100 K.", "cautions": ["Some of these results are doubtful; see the notes after them."], "at_300_k_w_per_m_k": 1.49, "along_x_y_and_z_at_300_k_w_per_m_k": [1.38, 1.59, 1.5], "by_temperature_w_per_m_k": {"100 K": 0.563, "150 K": 0.897, "200 K": 1.16, "250 K": 1.35, "300 K": 1.49, "400 K": 1.67, "500 K": 1.78, "600 K": 1.84}, "notes_on_the_results": {"cautions": ["In this cell, halving or doubling the Gaussian changes the value at 100 K by 12%."]}}, "dielectric_response": {"method": "Perturbation theory in r²SCAN+rVV10 by our DFT code, on a shifted 2×2×2 mesh, with the ions' part from the harmonic modes at Γ. One soft mode can dominate that part in a cell.", "known_error": "These weren't themselves checked against measurements. In 356 oxide cells both constants were a median 2% above those of a method in VASP, whose static constant erred by about 25% against measured oxides. That one was 1.6 to 1.8 times too high for five of nine films with much La or Zr, and only 0.4 to 0.6 of the four highest measured constants, those of Nb₂O₅, SrTa₂O₆, LaLuO₃ and a bismuth borate.", "electronic_dielectric_constant": 2.89, "static_dielectric_constant": 8.74, "mean_born_charges_e": {"Al": 2.77, "O": -1.88, "Sc": 3.52}}, "run_times": ["r²SCAN+rVV10 relaxation, perturbation theory with a field and Allen–Feldman sums in our DFT code (100 atoms): 372 s on 16 vCPUs (AMD EPYC)."]}